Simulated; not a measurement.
{"material": "amorphous Ti₀.₇Ta₀.₃O₁.₅₆N₀.₃₉ on 4H-SiC", "family": "amorphous insulators on GaN and silicon carbide", "design": {"channel": "4H-SiC", "host": "Ti", "guest": "Ta", "share": 0.3, "nitrogen": 0.2}, "what": "one periodic stack of amorphous Ti₀.₇Ta₀.₃O₁.₅₆N₀.₃₉ and 4H-SiC(0001), with two interfaces", "formula": "Ta10Ti23C120H24N14O62Si120", "method": "Quenched from the melt with the learned potential PET-MAD, and partly relaxed in r²SCAN with the channel's inner planes held. The barriers use this stack's line-up, HSE06 edges for the channel, and dielectric-dependent PBE0 edges for the vibrating glass. The channel is two mirrored halves, whose backs are capped with hydrogen and face each other across a gap.", "check_against_measurements": {"summary": "Barriers for holes were compared with 18 photoemission values from three groups, mostly of simple oxides on GaN. A change of insulator within one group's values was 0.63 eV off, against 1.03 eV for predicting no change, but among the metal oxides alone it was hardly better than predicting no change. Barriers for electrons failed the same check (1.6 eV off, no better than no change), and oxynitrides, the interface's own dipole and the other properties are unchecked.", "properties": {"barrier for holes": {"bar": "missed, with an error in a change of 0.63 eV, where 0.5 was allowed and predicting no change gives 1.03", "least_change_taken_as_resolved": "0.65 eV"}}, "failed": {"barrier for electrons": "an error in a change of 1.63 eV, against a bar of 0.50 and 1.60 for predicting no change"}}, "known_limit": "Against 12 measured cases on GaN and SiC, ten of this method's conduction edges were within about 0.8 eV, as often high as low. MgO's was about 3 eV too low, and that of an oxide of Al and Ti 1.5 eV too high. So a change in the barrier for electrons between insulators was no better than predicting none.", "caveats": ["By our own rule, a cell is partly crystallised if its cations' strongest Bragg peak is over half a perfect crystal's. Glassy ones have 0.15 to 0.4 of it, and some lie between.", "The hybrid's gaps of these glasses can miss those of real films by about 2 eV either way. Silica's is 9.9 eV against a measured 8.9 (Afanas'ev and Stesmans, 2000), and MgO's barriers on GaN are 2.3 eV for holes and 0.1 for electrons, against a measured 1.2 and 2.8 (Supardan and colleagues, 2019)."], "quench_ps": 13.8, "partly_crystallised": false, "strongest_bragg_peak_of_the_cations": 0.288, "barriers_ev": {"electrons": -0.691, "holes": 1.317}, "r2scan_gap_at_one_k_point_ev": 1.198, "largest_force_left_ev_angstrom": 0.169, "structure_from_learned_potential": {"lattice_angstrom": [[9.228, 5.328, 0.0], [-9.228, 5.328, 0.0], [0.0, 0.0, 43.295]], "sites_fractional": [["Si", 0.0012, 0.5037, 0.6341], ["Si", 0.1709, 0.8393, 0.6324], ["Si", 0.0043, 0.0065, 0.6327], ["Si", 0.1694, 0.337, 0.6329], ["Si", 0.334, 0.6678, 0.631], ["Si", 0.3336, 0.1703, 0.6332], ["Si", 0.501, 0.5004, 0.6337], ["Si", 0.6674, 0.8362, 0.6325], ["Si", 0.5007, 0.0037, 0.6325], ["Si", 0.6651, 0.3347, 0.6341], ["Si", 0.8358, 0.6719, 0.6335], ["Si", 0.8318, 0.1704, 0.6323], ["C", 0.1662, 0.6694, 0.6186], ["C", 0.3355, 0.005, 0.6179], ["C", 0.1692, 0.1708, 0.6178], ["C", 0.3357, 0.5017, 0.6175], ["C", 0.5011, 0.837, 0.6182], ["C", 0.5006, 0.3349, 0.6188], ["C", 0.6676, 0.6686, 0.619], ["C", 0.8351, 0.0036, 0.6188], ["C", 0.6661, 0.1698, 0.6179], ["C", 0.8335, 0.5023, 0.6197], ["C", 0.0022, 0.8375, 0.6188], ["C", 0.0011, 0.337, 0.6192], ["Si", 0.166, 0.6668, 0.5749], ["Si", 0.3338, 0.0012, 0.5747], ["Si", 0.1674, 0.1675, 0.5747], ["Si", 0.3338, 0.4997, 0.5746], ["Si", 0.5003, 0.8341, 0.5747], ["Si", 0.4999, 0.3334, 0.5751], ["Si", 0.6665, 0.6666, 0.5752], ["Si", 0.8338, 0.0007, 0.575], ["Si", 0.6662, 0.1673, 0.5747], ["Si", 0.8331, 0.5001, 0.5755], ["Si", 0.0004, 0.8341, 0.575], ["Si", 0.0003, 0.3342, 0.5752], ["C", 0.1667, 0.5, 0.5604], ["C", 0.3333, 0.8333, 0.5604], ["C", 0.1667, 1.0, 0.5604], ["C", 0.3333, 0.3333, 0.5604], ["C", 0.5, 0.6667, 0.5604], ["C", 0.5, 0.1667, 0.5604], ["C", 0.6667, 0.5, 0.5604], ["C", 0.8333, 0.8333, 0.5604], ["C", 0.6667, 1.0, 0.5604], ["C", 0.8333, 0.3333, 0.5604], ["C", 0.0, 0.6667, 0.5604], ["C", 0.0, 0.1667, 0.5604], ["Si", 0.1667, 0.5, 0.5167], ["Si", 0.3333, 0.8333, 0.5167], ["Si", 0.1667, 1.0, 0.5167], ["Si", 0.3333, 0.3333, 0.5167], ["Si", 0.5, 0.6667, 0.5167], ["Si", 0.5, 0.1667, 0.5167], ["Si", 0.6667, 0.5, 0.5167], ["Si", 0.8333, 0.8333, 0.5167], ["Si", 0.6667, 1.0, 0.5167], ["Si", 0.8333, 0.3333, 0.5167], ["Si", 0.0, 0.6667, 0.5167], ["Si", 0.0, 0.1667, 0.5167], ["C", 0.1667, 0.6667, 0.5021], ["C", 0.3333, 0.0, 0.5021], ["C", 0.1667, 0.1667, 0.5021], ["C", 0.3333, 0.5, 0.5021], ["C", 0.5, 0.8333, 0.5021], ["C", 0.5, 0.3333, 0.5021], ["C", 0.6667, 0.6667, 0.5021], ["C", 0.8333, 0.0, 0.5021], ["C", 0.6667, 0.1667, 0.5021], ["C", 0.8333, 0.5, 0.5021], ["C", 0.0, 0.8333, 0.5021], ["C", 0.0, 0.3333, 0.5021], ["Si", 0.1667, 0.6667, 0.4585], ["Si", 0.3333, 0.0, 0.4585], ["Si", 0.1667, 0.1667, 0.4585], ["Si", 0.3333, 0.5, 0.4585], ["Si", 0.5, 0.8333, 0.4585], ["Si", 0.5, 0.3333, 0.4585], ["Si", 0.6667, 0.6667, 0.4585], ["Si", 0.8333, 0.0, 0.4585], ["Si", 0.6667, 0.1667, 0.4585], ["Si", 0.8333, 0.5, 0.4585], ["Si", 0.0, 0.8333, 0.4585], ["Si", 0.0, 0.3333, 0.4585], ["C", 1.0, 0.5, 0.4441], ["C", 0.1667, 0.8333, 0.4441], ["C", 0.0, 0.0, 0.4441], ["C", 0.1667, 0.3333, 0.4441], ["C", 0.3333, 0.6667, 0.4441], ["C", 0.3333, 0.1667, 0.4441], ["C", 0.5, 0.5, 0.4441], ["C", 0.6667, 0.8333, 0.4441], ["C", 0.5, 1.0, 0.4441], ["C", 0.6667, 0.3333, 0.4441], ["C", 0.8333, 0.6667, 0.4441], ["C", 0.8333, 0.1667, 0.4441], ["Si", 1.0, 0.5, 0.4003], ["Si", 0.1667, 0.8333, 0.4003], ["Si", 0.0, 0.0, 0.4003], ["Si", 0.1667, 0.3333, 0.4003], ["Si", 0.3333, 0.6667, 0.4003], ["Si", 0.3333, 0.1667, 0.4003], ["Si", 0.5, 0.5, 0.4003], ["Si", 0.6667, 0.8333, 0.4003], ["Si", 0.5, 1.0, 0.4003], ["Si", 0.6667, 0.3333, 0.4003], ["Si", 0.8333, 0.6667, 0.4003], ["Si", 0.8333, 0.1667, 0.4003], ["C", 0.1667, 0.6667, 0.3858], ["C", 0.3333, 0.0, 0.3858], ["C", 0.1667, 0.1667, 0.3858], ["C", 0.3333, 0.5, 0.3858], ["C", 0.5, 0.8333, 0.3858], ["C", 0.5, 0.3333, 0.3858], ["C", 0.6667, 0.6667, 0.3858], ["C", 0.8333, 0.0, 0.3858], ["C", 0.6667, 0.1667, 0.3858], ["C", 0.8333, 0.5, 0.3858], ["C", 0.0, 0.8333, 0.3858], ["C", 0.0, 0.3333, 0.3858], ["H", 0.1667, 0.6667, 0.3611], ["H", 0.3333, 0.0, 0.3611], ["H", 0.1667, 0.1667, 0.3611], ["H", 0.3333, 0.5, 0.3611], ["H", 0.5, 0.8333, 0.3611], ["H", 0.5, 0.3333, 0.3611], ["H", 0.6667, 0.6667, 0.3611], ["H", 0.8333, 0.0, 0.3611], ["H", 0.6667, 0.1667, 0.3611], ["H", 0.8333, 0.5, 0.3611], ["H", 0.0, 0.8333, 0.3611], ["H", 0.0, 0.3333, 0.3611], ["Si", 0.9952, 0.4994, 0.9985], ["Si", 0.1667, 0.8345, 0.9991], ["Si", 0.9988, 0.9991, 0.001], ["Si", 0.165, 0.3322, 0.0009], ["Si", 0.3312, 0.6668, 0.9994], ["Si", 0.3362, 0.17, 0.9997], ["Si", 0.4962, 0.501, 0.0005], ["Si", 0.6662, 0.8377, 0.9985], ["Si", 0.5048, 0.004, 0.9981], ["Si", 0.6668, 0.339, 0.9977], ["Si", 0.8295, 0.669, 0.0006], ["Si", 0.8348, 0.1672, 0.0005], ["C", 0.1637, 0.6665, 0.0134], ["C", 0.3356, 0.0018, 0.0129], ["C", 0.1668, 0.166, 0.0142], ["C", 0.3304, 0.4995, 0.0151], ["C", 0.4992, 0.8355, 0.0134], ["C", 0.5008, 0.336, 0.0143], ["C", 0.6626, 0.6689, 0.0142], ["C", 0.8332, 0.0003, 0.0151], ["C", 0.6679, 0.1713, 0.0135], ["C", 0.8316, 0.5023, 0.0139], ["C", 0.0, 0.8335, 0.0146], ["C", 0.0, 0.3352, 0.0141], ["Si", 0.1658, 0.6664, 0.0575], ["Si", 0.3342, 0.0003, 0.0575], ["Si", 0.1668, 0.1666, 0.0582], ["Si", 0.3329, 0.5, 0.0583], ["Si", 0.5001, 0.8339, 0.0575], ["Si", 0.5006, 0.3338, 0.0579], ["Si", 0.6656, 0.6672, 0.0579], ["Si", 0.8329, 0.9997, 0.0583], ["Si", 0.6666, 0.1676, 0.0575], ["Si", 0.8328, 0.5001, 0.0577], ["Si", 0.0001, 0.8331, 0.0582], ["Si", 0.0001, 0.334, 0.058], ["C", 0.1667, 0.5, 0.0726], ["C", 0.3333, 0.8333, 0.0726], ["C", 0.1667, 1.0, 0.0726], ["C", 0.3333, 0.3333, 0.0726], ["C", 0.5, 0.6667, 0.0726], ["C", 0.5, 0.1667, 0.0726], ["C", 0.6667, 0.5, 0.0726], ["C", 0.8333, 0.8333, 0.0726], ["C", 0.6667, 1.0, 0.0726], ["C", 0.8333, 0.3333, 0.0726], ["C", 0.0, 0.6667, 0.0726], ["C", 0.0, 0.1667, 0.0726], ["Si", 0.1667, 0.5, 0.1163], ["Si", 0.3333, 0.8333, 0.1163], ["Si", 0.1667, 1.0, 0.1163], ["Si", 0.3333, 0.3333, 0.1163], ["Si", 0.5, 0.6667, 0.1163], ["Si", 0.5, 0.1667, 0.1163], ["Si", 0.6667, 0.5, 0.1163], ["Si", 0.8333, 0.8333, 0.1163], ["Si", 0.6667, 1.0, 0.1163], ["Si", 0.8333, 0.3333, 0.1163], ["Si", 0.0, 0.6667, 0.1163], ["Si", 0.0, 0.1667, 0.1163], ["C", 0.1667, 0.6667, 0.1309], ["C", 0.3333, 0.0, 0.1309], ["C", 0.1667, 0.1667, 0.1309], ["C", 0.3333, 0.5, 0.1309], ["C", 0.5, 0.8333, 0.1309], ["C", 0.5, 0.3333, 0.1309], ["C", 0.6667, 0.6667, 0.1309], ["C", 0.8333, 0.0, 0.1309], ["C", 0.6667, 0.1667, 0.1309], ["C", 0.8333, 0.5, 0.1309], ["C", 0.0, 0.8333, 0.1309], ["C", 0.0, 0.3333, 0.1309], ["Si", 0.1667, 0.6667, 0.1745], ["Si", 0.3333, 0.0, 0.1745], ["Si", 0.1667, 0.1667, 0.1745], ["Si", 0.3333, 0.5, 0.1745], ["Si", 0.5, 0.8333, 0.1745], ["Si", 0.5, 0.3333, 0.1745], ["Si", 0.6667, 0.6667, 0.1745], ["Si", 0.8333, 0.0, 0.1745], ["Si", 0.6667, 0.1667, 0.1745], ["Si", 0.8333, 0.5, 0.1745], ["Si", 0.0, 0.8333, 0.1745], ["Si", 0.0, 0.3333, 0.1745], ["C", 1.0, 0.5, 0.1889], ["C", 0.1667, 0.8333, 0.1889], ["C", 0.0, 0.0, 0.1889], ["C", 0.1667, 0.3333, 0.1889], ["C", 0.3333, 0.6667, 0.1889], ["C", 0.3333, 0.1667, 0.1889], ["C", 0.5, 0.5, 0.1889], ["C", 0.6667, 0.8333, 0.1889], ["C", 0.5, 1.0, 0.1889], ["C", 0.6667, 0.3333, 0.1889], ["C", 0.8333, 0.6667, 0.1889], ["C", 0.8333, 0.1667, 0.1889], ["Si", 1.0, 0.5, 0.2326], ["Si", 0.1667, 0.8333, 0.2326], ["Si", 0.0, 0.0, 0.2326], ["Si", 0.1667, 0.3333, 0.2326], ["Si", 0.3333, 0.6667, 0.2326], ["Si", 0.3333, 0.1667, 0.2326], ["Si", 0.5, 0.5, 0.2326], ["Si", 0.6667, 0.8333, 0.2326], ["Si", 0.5, 1.0, 0.2326], ["Si", 0.6667, 0.3333, 0.2326], ["Si", 0.8333, 0.6667, 0.2326], ["Si", 0.8333, 0.1667, 0.2326], ["C", 0.1667, 0.6667, 0.2472], ["C", 0.3333, 0.0, 0.2472], ["C", 0.1667, 0.1667, 0.2472], ["C", 0.3333, 0.5, 0.2472], ["C", 0.5, 0.8333, 0.2472], ["C", 0.5, 0.3333, 0.2472], ["C", 0.6667, 0.6667, 0.2472], ["C", 0.8333, 0.0, 0.2472], ["C", 0.6667, 0.1667, 0.2472], ["C", 0.8333, 0.5, 0.2472], ["C", 0.0, 0.8333, 0.2472], ["C", 0.0, 0.3333, 0.2472], ["H", 0.1667, 0.6667, 0.2719], ["H", 0.3333, 0.0, 0.2719], ["H", 0.1667, 0.1667, 0.2719], ["H", 0.3333, 0.5, 0.2719], ["H", 0.5, 0.8333, 0.2719], ["H", 0.5, 0.3333, 0.2719], ["H", 0.6667, 0.6667, 0.2719], ["H", 0.8333, 0.0, 0.2719], ["H", 0.6667, 0.1667, 0.2719], ["H", 0.8333, 0.5, 0.2719], ["H", 0.0, 0.8333, 0.2719], ["H", 0.0, 0.3333, 0.2719], ["Ti", 0.8286, 0.6827, 0.8791], ["O", 0.8466, 0.6859, 0.671], ["O", 0.0471, 0.0309, 0.7884], ["Ti", 0.8126, 0.3104, 0.7688], ["O", 0.5866, 0.967, 0.8298], ["Ta", 0.3518, 0.52, 0.6952], ["O", 0.7606, 0.5016, 0.8981], ["O", 0.9705, 0.4832, 0.9611], ["N", 0.7628, 0.8862, 0.7848], ["Ti", 0.6649, 0.851, 0.7114], ["O", 0.2191, 0.7969, 0.8934], ["O", 0.305, 0.2318, 0.7962], ["O", 0.3178, 0.688, 0.8357], ["O", 0.4769, 0.4882, 0.962], ["O", 0.9818, 0.8261, 0.8537], ["N", 0.5275, 0.2662, 0.829], ["O", 0.0124, 0.1612, 0.7269], ["O", 0.4256, 0.4091, 0.9096], ["O", 0.3262, 0.9959, 0.7862], ["O", 0.7886, 0.587, 0.8361], ["O", 0.3239, 0.5649, 0.7777], ["Ti", 0.3577, 0.7138, 0.7495], ["O", 0.654, 0.3248, 0.672], ["O", 0.8381, 0.1594, 0.963], ["Ti", 0.6761, 0.9963, 0.7919], ["O", 0.1667, 0.3232, 0.962], ["O", 0.1507, 0.2966, 0.9042], ["O", 0.0015, 0.5093, 0.6724], ["O", 0.8962, 0.0209, 0.9107], ["O", 0.1425, 0.3241, 0.7875], ["Ta", 0.3186, 0.4226, 0.8752], ["Ti", 0.1496, 0.8733, 0.9211], ["Ti", 0.4052, 0.1575, 0.8619], ["N", 0.3251, 0.3561, 0.7241], ["Ti", 0.1661, 0.6203, 0.8775], ["O", 0.3478, 0.1835, 0.9616], ["Ti", 0.5224, 0.3583, 0.7076], ["O", 0.68, 0.5174, 0.7202], ["O", 0.7239, 0.755, 0.9], ["Ta", 0.8368, 0.4135, 0.9259], ["N", 0.8354, 0.8553, 0.7261], ["Ta", 0.1495, 0.1771, 0.6994], ["N", 0.9393, 0.0606, 0.8399], ["Ta", 0.3153, 0.4966, 0.9389], ["O", 0.487, 0.4994, 0.8501], ["O", 0.1708, 0.3868, 0.8413], ["Ta", 0.3857, 0.8679, 0.8179], ["O", 0.4871, 0.8638, 0.7777], ["Ta", 0.3521, 0.3949, 0.7702], ["N", 0.2951, 0.8453, 0.7309], ["Ti", 0.0802, 0.1382, 0.9278], ["O", 0.5316, 0.0149, 0.9599], ["Ti", 0.5995, 0.4677, 0.8235], ["O", 0.768, 0.2278, 0.9132], ["N", 0.1776, 0.3376, 0.6724], ["O", 0.9602, 0.7703, 0.9124], ["O", 0.2127, 0.7283, 0.7859], ["Ta", 0.896, 0.8738, 0.8202], ["Ti", 0.9139, 0.0181, 0.7586], ["O", 0.3428, 0.9756, 0.8464], ["Ti", 0.1731, 0.8527, 0.7635], ["O", 0.7229, 0.7937, 0.8449], ["O", 0.8201, 0.6849, 0.9633], ["Ta", 0.1259, 0.196, 0.8222], ["Ti", 0.4755, 0.1942, 0.7871], ["O", 0.333, 0.6547, 0.668], ["O", 0.3267, 0.1661, 0.6718], ["O", 0.5356, 0.5174, 0.7891], ["O", 0.8555, 0.1569, 0.7757], ["O", 0.7526, 0.4279, 0.789], ["Ti", 0.0131, 0.5152, 0.714], ["O", 0.1935, 0.8583, 0.6698], ["N", 0.6655, 0.3544, 0.9574], ["O", 0.483, 0.2006, 0.9003], ["O", 0.1705, 0.8409, 0.9613], ["N", 0.0471, 0.5616, 0.8359], ["O", 0.9968, 0.9939, 0.9626], ["O", 0.8101, 0.1751, 0.6696], ["O", 0.2578, 0.2065, 0.8553], ["O", 0.4847, 0.3079, 0.7549], ["Ti", 0.4936, 0.3071, 0.9356], ["O", 0.9978, 0.6717, 0.728], ["Ti", 0.9285, 0.5803, 0.8076], ["O", 0.631, 0.9538, 0.8953], ["N", 0.4837, 0.6913, 0.7236], ["Ti", 0.6853, 0.0376, 0.9366], ["O", 0.9985, 0.4685, 0.7794], ["O", 0.6752, 0.023, 0.7215], ["N", 0.6856, 0.8624, 0.9586], ["O", 0.0142, 0.5056, 0.9002], ["Ta", 0.3256, 0.9858, 0.701], ["Ti", 0.6821, 0.1707, 0.6982], ["O", 0.8312, 0.3364, 0.7256], ["O", 0.508, 0.1644, 0.7145], ["N", 0.4922, 0.4887, 0.6734], ["Ti", 0.8431, 0.693, 0.7129], ["O", 0.6682, 0.8407, 0.6698], ["O", 0.6225, 0.1517, 0.7775], ["N", 0.3252, 0.6465, 0.9605], ["O", 0.9844, 0.7659, 0.7901], ["N", 0.309, 0.5756, 0.895], ["O", 0.1758, 0.0548, 0.9114], ["Ti", 0.8205, 0.8284, 0.9398], ["O", 0.1896, 0.5476, 0.7232], ["Ti", 0.7644, 0.9326, 0.8767], ["Ti", 0.1572, 0.5144, 0.8086], ["O", 0.4983, 0.0118, 0.6706], ["O", 0.0235, 0.0294, 0.67], ["O", 0.195, 0.028, 0.7234]]}, "structure_after_r2scan": {"lattice_angstrom": [[9.228, 5.328, 0.0], [-9.228, 5.328, 0.0], [0.0, 0.0, 43.295]], "sites_fractional": [["Si", 0.9995, 0.4999, 0.6339], ["Si", 0.1693, 0.8347, 0.6325], ["Si", 0.0024, 0.0024, 0.6327], ["Si", 0.1672, 0.3326, 0.6332], ["Si", 0.3329, 0.6638, 0.6315], ["Si", 0.333, 0.1664, 0.6332], ["Si", 0.5011, 0.4967, 0.6333], ["Si", 0.6666, 0.8323, 0.6321], ["Si", 0.4992, 0.9987, 0.6323], ["Si", 0.6638, 0.3305, 0.6342], ["Si", 0.8345, 0.668, 0.6336], ["Si", 0.8303, 0.1662, 0.6322], ["C", 0.1655, 0.6659, 0.6188], ["C", 0.3341, 0.0009, 0.6182], ["C", 0.168, 0.1672, 0.6181], ["C", 0.3343, 0.4981, 0.6178], ["C", 0.4997, 0.8328, 0.6183], ["C", 0.4999, 0.3312, 0.6187], ["C", 0.6673, 0.6655, 0.6189], ["C", 0.8341, 0.0003, 0.6187], ["C", 0.6647, 0.1661, 0.618], ["C", 0.8321, 0.4989, 0.6199], ["C", 0.0011, 0.834, 0.6191], ["C", 0.9996, 0.3335, 0.6193], ["Si", 0.166, 0.6662, 0.5749], ["Si", 0.3336, 0.0006, 0.5747], ["Si", 0.1673, 0.167, 0.5748], ["Si", 0.3335, 0.4991, 0.5747], ["Si", 0.4999, 0.8333, 0.5747], ["Si", 0.4998, 0.3327, 0.575], ["Si", 0.6665, 0.666, 0.575], ["Si", 0.8336, 0.0001, 0.5749], ["Si", 0.6659, 0.1667, 0.5747], ["Si", 0.8328, 0.4995, 0.5755], ["Si", 0.0001, 0.8334, 0.5751], ["Si", 0.0001, 0.3335, 0.5752], ["C", 0.1667, 0.5, 0.5604], ["C", 0.3333, 0.8333, 0.5604], ["C", 0.1667, 1.0, 0.5604], ["C", 0.3333, 0.3333, 0.5604], ["C", 0.5, 0.6667, 0.5604], ["C", 0.5, 0.1667, 0.5604], ["C", 0.6667, 0.5, 0.5604], ["C", 0.8333, 0.8333, 0.5604], ["C", 0.6667, 1.0, 0.5604], ["C", 0.8333, 0.3333, 0.5604], ["C", 0.0, 0.6667, 0.5604], ["C", 0.0, 0.1667, 0.5604], ["Si", 0.1667, 0.5, 0.5167], ["Si", 0.3333, 0.8333, 0.5167], ["Si", 0.1667, 1.0, 0.5167], ["Si", 0.3333, 0.3333, 0.5167], ["Si", 0.5, 0.6667, 0.5167], ["Si", 0.5, 0.1667, 0.5167], ["Si", 0.6667, 0.5, 0.5167], ["Si", 0.8333, 0.8333, 0.5167], ["Si", 0.6667, 1.0, 0.5167], ["Si", 0.8333, 0.3333, 0.5167], ["Si", 0.0, 0.6667, 0.5167], ["Si", 0.0, 0.1667, 0.5167], ["C", 0.1667, 0.6667, 0.5021], ["C", 0.3333, 0.0, 0.5021], ["C", 0.1667, 0.1667, 0.5021], ["C", 0.3333, 0.5, 0.5021], ["C", 0.5, 0.8333, 0.5021], ["C", 0.5, 0.3333, 0.5021], ["C", 0.6667, 0.6667, 0.5021], ["C", 0.8333, 0.0, 0.5021], ["C", 0.6667, 0.1667, 0.5021], ["C", 0.8333, 0.5, 0.5021], ["C", 0.0, 0.8333, 0.5021], ["C", 0.0, 0.3333, 0.5021], ["Si", 0.1667, 0.6667, 0.4585], ["Si", 0.3333, 0.0, 0.4585], ["Si", 0.1667, 0.1667, 0.4585], ["Si", 0.3333, 0.5, 0.4585], ["Si", 0.5, 0.8333, 0.4585], ["Si", 0.5, 0.3333, 0.4585], ["Si", 0.6667, 0.6667, 0.4585], ["Si", 0.8333, 0.0, 0.4585], ["Si", 0.6667, 0.1667, 0.4585], ["Si", 0.8333, 0.5, 0.4585], ["Si", 0.0, 0.8333, 0.4585], ["Si", 0.0, 0.3333, 0.4585], ["C", 1.0, 0.5, 0.4441], ["C", 0.1667, 0.8333, 0.4441], ["C", 0.0, 0.0, 0.4441], ["C", 0.1667, 0.3333, 0.4441], ["C", 0.3333, 0.6667, 0.4441], ["C", 0.3333, 0.1667, 0.4441], ["C", 0.5, 0.5, 0.4441], ["C", 0.6667, 0.8333, 0.4441], ["C", 0.5, 1.0, 0.4441], ["C", 0.6667, 0.3333, 0.4441], ["C", 0.8333, 0.6667, 0.4441], ["C", 0.8333, 0.1667, 0.4441], ["Si", 1.0, 0.5, 0.4003], ["Si", 0.1667, 0.8333, 0.4003], ["Si", 0.0, 0.0, 0.4003], ["Si", 0.1667, 0.3333, 0.4003], ["Si", 0.3333, 0.6667, 0.4003], ["Si", 0.3333, 0.1667, 0.4003], ["Si", 0.5, 0.5, 0.4003], ["Si", 0.6667, 0.8333, 0.4003], ["Si", 0.5, 1.0, 0.4003], ["Si", 0.6667, 0.3333, 0.4003], ["Si", 0.8333, 0.6667, 0.4003], ["Si", 0.8333, 0.1667, 0.4003], ["C", 0.1667, 0.6667, 0.3858], ["C", 0.3333, 0.0, 0.3858], ["C", 0.1667, 0.1667, 0.3858], ["C", 0.3333, 0.5, 0.3858], ["C", 0.5, 0.8333, 0.3858], ["C", 0.5, 0.3333, 0.3858], ["C", 0.6667, 0.6667, 0.3858], ["C", 0.8333, 0.0, 0.3858], ["C", 0.6667, 0.1667, 0.3858], ["C", 0.8333, 0.5, 0.3858], ["C", 0.0, 0.8333, 0.3858], ["C", 0.0, 0.3333, 0.3858], ["H", 0.1667, 0.6667, 0.3611], ["H", 0.3333, 0.0, 0.3611], ["H", 0.1667, 0.1667, 0.3611], ["H", 0.3333, 0.5, 0.3611], ["H", 0.5, 0.8333, 0.3611], ["H", 0.5, 0.3333, 0.3611], ["H", 0.6667, 0.6667, 0.3611], ["H", 0.8333, 0.0, 0.3611], ["H", 0.6667, 0.1667, 0.3611], ["H", 0.8333, 0.5, 0.3611], ["H", 0.0, 0.8333, 0.3611], ["H", 0.0, 0.3333, 0.3611], ["Si", 0.9942, 0.4978, 0.9987], ["Si", 0.1664, 0.8306, 0.9995], ["Si", 0.0016, 0.999, 0.0018], ["Si", 0.1657, 0.336, 0.001], ["Si", 0.3349, 0.6668, 0.999], ["Si", 0.3325, 0.1679, 0.9993], ["Si", 0.4964, 0.4975, 0.0023], ["Si", 0.6692, 0.8367, 0.9989], ["Si", 0.5037, 0.0012, 0.9987], ["Si", 0.6656, 0.336, 0.9987], ["Si", 0.8309, 0.6673, 0.0015], ["Si", 0.8346, 0.1664, 0.0007], ["C", 0.165, 0.6639, 0.0132], ["C", 0.3344, 0.0007, 0.0126], ["C", 0.1672, 0.1681, 0.0142], ["C", 0.3321, 0.5004, 0.0158], ["C", 0.5012, 0.8348, 0.0137], ["C", 0.4987, 0.3313, 0.0148], ["C", 0.6637, 0.6671, 0.0146], ["C", 0.8354, 0.0005, 0.0151], ["C", 0.6674, 0.169, 0.0138], ["C", 0.8313, 0.5005, 0.0144], ["C", 0.0012, 0.8324, 0.0151], ["C", 0.999, 0.3345, 0.0143], ["Si", 0.1661, 0.6657, 0.0574], ["Si", 0.3339, 0.0002, 0.0574], ["Si", 0.167, 0.1671, 0.0582], ["Si", 0.3329, 0.5003, 0.0586], ["Si", 0.5003, 0.8335, 0.0576], ["Si", 0.4998, 0.3324, 0.0582], ["Si", 0.6657, 0.6671, 0.0582], ["Si", 0.8333, 0.9998, 0.0583], ["Si", 0.6665, 0.1672, 0.0577], ["Si", 0.8328, 0.4997, 0.058], ["Si", 0.0003, 0.8328, 0.0584], ["Si", 0.9998, 0.3338, 0.058], ["C", 0.1667, 0.5, 0.0726], ["C", 0.3333, 0.8333, 0.0726], ["C", 0.1667, 1.0, 0.0726], ["C", 0.3333, 0.3333, 0.0726], ["C", 0.5, 0.6667, 0.0726], ["C", 0.5, 0.1667, 0.0726], ["C", 0.6667, 0.5, 0.0726], ["C", 0.8333, 0.8333, 0.0726], ["C", 0.6667, 1.0, 0.0726], ["C", 0.8333, 0.3333, 0.0726], ["C", 0.0, 0.6667, 0.0726], ["C", 0.0, 0.1667, 0.0726], ["Si", 0.1667, 0.5, 0.1163], ["Si", 0.3333, 0.8333, 0.1163], ["Si", 0.1667, 1.0, 0.1163], ["Si", 0.3333, 0.3333, 0.1163], ["Si", 0.5, 0.6667, 0.1163], ["Si", 0.5, 0.1667, 0.1163], ["Si", 0.6667, 0.5, 0.1163], ["Si", 0.8333, 0.8333, 0.1163], ["Si", 0.6667, 1.0, 0.1163], ["Si", 0.8333, 0.3333, 0.1163], ["Si", 0.0, 0.6667, 0.1163], ["Si", 0.0, 0.1667, 0.1163], ["C", 0.1667, 0.6667, 0.1309], ["C", 0.3333, 0.0, 0.1309], ["C", 0.1667, 0.1667, 0.1309], ["C", 0.3333, 0.5, 0.1309], ["C", 0.5, 0.8333, 0.1309], ["C", 0.5, 0.3333, 0.1309], ["C", 0.6667, 0.6667, 0.1309], ["C", 0.8333, 0.0, 0.1309], ["C", 0.6667, 0.1667, 0.1309], ["C", 0.8333, 0.5, 0.1309], ["C", 0.0, 0.8333, 0.1309], ["C", 0.0, 0.3333, 0.1309], ["Si", 0.1667, 0.6667, 0.1745], ["Si", 0.3333, 0.0, 0.1745], ["Si", 0.1667, 0.1667, 0.1745], ["Si", 0.3333, 0.5, 0.1745], ["Si", 0.5, 0.8333, 0.1745], ["Si", 0.5, 0.3333, 0.1745], ["Si", 0.6667, 0.6667, 0.1745], ["Si", 0.8333, 0.0, 0.1745], ["Si", 0.6667, 0.1667, 0.1745], ["Si", 0.8333, 0.5, 0.1745], ["Si", 0.0, 0.8333, 0.1745], ["Si", 0.0, 0.3333, 0.1745], ["C", 1.0, 0.5, 0.1889], ["C", 0.1667, 0.8333, 0.1889], ["C", 0.0, 0.0, 0.1889], ["C", 0.1667, 0.3333, 0.1889], ["C", 0.3333, 0.6667, 0.1889], ["C", 0.3333, 0.1667, 0.1889], ["C", 0.5, 0.5, 0.1889], ["C", 0.6667, 0.8333, 0.1889], ["C", 0.5, 1.0, 0.1889], ["C", 0.6667, 0.3333, 0.1889], ["C", 0.8333, 0.6667, 0.1889], ["C", 0.8333, 0.1667, 0.1889], ["Si", 1.0, 0.5, 0.2326], ["Si", 0.1667, 0.8333, 0.2326], ["Si", 0.0, 0.0, 0.2326], ["Si", 0.1667, 0.3333, 0.2326], ["Si", 0.3333, 0.6667, 0.2326], ["Si", 0.3333, 0.1667, 0.2326], ["Si", 0.5, 0.5, 0.2326], ["Si", 0.6667, 0.8333, 0.2326], ["Si", 0.5, 1.0, 0.2326], ["Si", 0.6667, 0.3333, 0.2326], ["Si", 0.8333, 0.6667, 0.2326], ["Si", 0.8333, 0.1667, 0.2326], ["C", 0.1667, 0.6667, 0.2472], ["C", 0.3333, 0.0, 0.2472], ["C", 0.1667, 0.1667, 0.2472], ["C", 0.3333, 0.5, 0.2472], ["C", 0.5, 0.8333, 0.2472], ["C", 0.5, 0.3333, 0.2472], ["C", 0.6667, 0.6667, 0.2472], ["C", 0.8333, 0.0, 0.2472], ["C", 0.6667, 0.1667, 0.2472], ["C", 0.8333, 0.5, 0.2472], ["C", 0.0, 0.8333, 0.2472], ["C", 0.0, 0.3333, 0.2472], ["H", 0.1667, 0.6667, 0.2719], ["H", 0.3333, 0.0, 0.2719], ["H", 0.1667, 0.1667, 0.2719], ["H", 0.3333, 0.5, 0.2719], ["H", 0.5, 0.8333, 0.2719], ["H", 0.5, 0.3333, 0.2719], ["H", 0.6667, 0.6667, 0.2719], ["H", 0.8333, 0.0, 0.2719], ["H", 0.6667, 0.1667, 0.2719], ["H", 0.8333, 0.5, 0.2719], ["H", 0.0, 0.8333, 0.2719], ["H", 0.0, 0.3333, 0.2719], ["Ti", 0.8308, 0.6642, 0.8777], ["O", 0.8418, 0.6761, 0.6715], ["O", 0.045, 0.0089, 0.7882], ["Ti", 0.8064, 0.2821, 0.768], ["O", 0.5796, 0.9363, 0.8297], ["Ta", 0.3504, 0.5082, 0.6938], ["O", 0.7659, 0.4849, 0.8984], ["O", 0.9666, 0.4825, 0.9612], ["N", 0.7608, 0.8638, 0.7872], ["Ti", 0.661, 0.8378, 0.7107], ["O", 0.2099, 0.7298, 0.8921], ["O", 0.3005, 0.2078, 0.7957], ["O", 0.3084, 0.6532, 0.8348], ["O", 0.4768, 0.4756, 0.9645], ["O", 0.9871, 0.796, 0.8534], ["N", 0.5205, 0.2297, 0.8275], ["O", 0.0145, 0.1458, 0.7286], ["O", 0.4783, 0.4636, 0.9115], ["O", 0.3113, 0.9624, 0.7902], ["O", 0.7913, 0.5554, 0.836], ["O", 0.3203, 0.5429, 0.7767], ["Ti", 0.3491, 0.6924, 0.7485], ["O", 0.6496, 0.3152, 0.6724], ["O", 0.8323, 0.1602, 0.9631], ["Ti", 0.6632, 0.9663, 0.7916], ["O", 0.1724, 0.3435, 0.9629], ["O", 0.2161, 0.2605, 0.9096], ["O", 0.9977, 0.5008, 0.6723], ["O", 0.9469, 0.0004, 0.9088], ["O", 0.1412, 0.3028, 0.788], ["Ta", 0.3441, 0.3944, 0.8771], ["Ti", 0.1509, 0.8134, 0.9201], ["Ti", 0.4077, 0.1308, 0.8625], ["N", 0.3287, 0.3465, 0.7234], ["Ti", 0.1483, 0.5552, 0.8754], ["O", 0.3316, 0.1791, 0.9603], ["Ti", 0.5193, 0.344, 0.7064], ["O", 0.6738, 0.5022, 0.7212], ["O", 0.7389, 0.7455, 0.9018], ["Ta", 0.8324, 0.3938, 0.9261], ["N", 0.8265, 0.8357, 0.7275], ["Ta", 0.1463, 0.1658, 0.6993], ["N", 0.9499, 0.0354, 0.8411], ["Ta", 0.3275, 0.4983, 0.9393], ["O", 0.5059, 0.4683, 0.8505], ["O", 0.1829, 0.3653, 0.8428], ["Ta", 0.3767, 0.8375, 0.8195], ["O", 0.4739, 0.8353, 0.7785], ["Ta", 0.3531, 0.3748, 0.7696], ["N", 0.2908, 0.8341, 0.7322], ["Ti", 0.1312, 0.0904, 0.9281], ["O", 0.525, 0.0043, 0.9605], ["Ti", 0.6075, 0.4361, 0.8208], ["O", 0.7337, 0.2043, 0.9142], ["N", 0.1742, 0.3309, 0.6731], ["O", 0.9649, 0.7401, 0.9125], ["O", 0.1965, 0.6953, 0.7863], ["Ta", 0.898, 0.8484, 0.8197], ["Ti", 0.9106, 0.9976, 0.7596], ["O", 0.3454, 0.9416, 0.8509], ["Ti", 0.164, 0.8228, 0.7649], ["O", 0.7376, 0.7669, 0.8477], ["O", 0.8246, 0.681, 0.9641], ["Ta", 0.1322, 0.1782, 0.8229], ["Ti", 0.4623, 0.16, 0.7861], ["O", 0.3313, 0.649, 0.6687], ["O", 0.3278, 0.1612, 0.6721], ["O", 0.5317, 0.496, 0.7896], ["O", 0.8475, 0.1307, 0.7766], ["O", 0.7485, 0.4006, 0.7896], ["Ti", 0.0059, 0.4967, 0.7135], ["O", 0.1881, 0.8479, 0.6703], ["N", 0.6586, 0.347, 0.9583], ["O", 0.4805, 0.2242, 0.8986], ["O", 0.1694, 0.8269, 0.9619], ["N", 0.0335, 0.5119, 0.8348], ["O", 0.0094, 0.9892, 0.9635], ["O", 0.8089, 0.1654, 0.6697], ["O", 0.264, 0.1828, 0.855], ["O", 0.4796, 0.2852, 0.7552], ["Ti", 0.4976, 0.3203, 0.9367], ["O", 0.9899, 0.6511, 0.7291], ["Ti", 0.9287, 0.5499, 0.8065], ["O", 0.6721, 0.9553, 0.8966], ["N", 0.4797, 0.6784, 0.7236], ["Ti", 0.6808, 0.0299, 0.9379], ["O", 0.9919, 0.4368, 0.7783], ["O", 0.6711, 0.0079, 0.7221], ["N", 0.6984, 0.8624, 0.959], ["O", 0.0014, 0.4437, 0.9006], ["Ta", 0.3213, 0.9734, 0.701], ["Ti", 0.6755, 0.1535, 0.6975], ["O", 0.8257, 0.3173, 0.7252], ["O", 0.5047, 0.1491, 0.7149], ["N", 0.4937, 0.4822, 0.6732], ["Ti", 0.8379, 0.6764, 0.7131], ["O", 0.667, 0.8322, 0.6696], ["O", 0.6143, 0.1252, 0.7772], ["N", 0.3438, 0.6535, 0.9599], ["O", 0.9759, 0.7406, 0.7908], ["N", 0.2969, 0.5309, 0.8941], ["O", 0.2119, 0.0011, 0.9081], ["Ti", 0.8313, 0.8238, 0.9402], ["O", 0.183, 0.5324, 0.7235], ["Ti", 0.7997, 0.9247, 0.8782], ["Ti", 0.1567, 0.4821, 0.8072], ["O", 0.4961, 0.002, 0.6708], ["O", 0.0188, 0.0209, 0.6704], ["O", 0.1958, 0.0228, 0.7224]]}, "definitions": "The barrier for holes is the channel's valence edge less the insulator's, and that for electrons is the insulator's conduction edge less the channel's. By our own rule, the glass's valence edge passes over one filled level for every 20 anions, which in oxides usually puts it 0.2 to 0.7 eV under the highest, and with nitrogen can put it further. Its conduction edge passes over up to as many empty levels that are spread over fewer than ten atoms.", "run_times": ["r²SCAN and HSE06 on the channel's crystal (8 atoms): 8 s on 16 vCPUs (Intel Xeon).", "melt, quench and vibrations of the glass with PET-MAD, 6 runs (109 atoms): 1,966 to 2,389 s each on 4 vCPUs (AMD EPYC).", "r²SCAN relaxation of the glass in the DFT code, 6 runs (109 atoms): 270 to 823 s each on 16 vCPUs (AMD EPYC).", "levels of the glass in the DFT code, once with HSE06 and twice with dielectric-dependent PBE0, 6 runs (109 atoms): 324 to 640 s each on 16 vCPUs (AMD EPYC, Intel Xeon).", "melt and quench of the insulator on the channel with PET-MAD, 10 runs (277 atoms): 812 to 1,460 s each on 16 vCPUs (AMD EPYC, Intel Xeon).", "r²SCAN relaxation of the stack in the DFT code, 10 runs (373 atoms): 227 to 1,441 s each on 16 vCPUs (AMD EPYC, Intel Xeon)."]}